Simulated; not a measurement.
{"formula": "CaRh4As2", "space_group": "P4_2/mnm", "property": "orbital make-up of the electronic states", "method": {"name": "r²SCAN, with Löwdin's projections of the states", "program": "our DFT code", "known_error": "In our tests on 61 crystals, our DFT code and VASP agreed within 0.05 eV on a centre and 1 point on a share nine times in ten, but another choice of orbitals often changes a share by 10 to 60% of itself, and typically moves a centre by 0.1 eV, or by 0.3 for an early metal's d and 0.7 for a metal's p."}, "notes": ["Our DFT code projects the states on free atoms' orbitals, made orthogonal by Löwdin's method, and our own script averages over energy, so counts and shares are approximate.", "A shell's centre is the mean energy of the middle 80% of its filled states, over all its element's atoms, and its marks are the means around their 10% and 90% points. Its count includes its share of the bonds, so a formally empty shell has one too.", "Energies are from the Fermi level, and states are counted down to −12 eV, or −17 for As 4s and As 4p. A shell may have gaps between its marks, so its centre is a mean and needn't be a level. Weight in a distant band can pull a mark far out, and the centre too.", "Densities of states are of both spins, and are converged to about 5%, except beside narrow peaks and in dips. Those at the Fermi level are averaged over about 0.1 eV, so beside a steep edge they take in its tail.", "The rest of the states lies in shells that aren't named, such as most elements' outer s, or in no orbital, as between the atoms. Most metals' empty p shells aren't projected on, so their neighbours' counts and shares take in part of that weight.", "The empty d shell of Ca is projected on for the shares, and not for the counts.", "The d shell of Ca is wide enough to take in part of the neighbours' states, so its weight at the Fermi level can be too high."], "structure": {"cell": {"a": 7.727, "c": 3.803}, "sites": [["Ca", "2a", 0, 0, 0], ["Rh", "8i", 0.1659, 0.5738, 0], ["As", "4f", 0.2692, 0.2692, 0]], "relaxed_in": "r²SCAN", "starting_structure": "a calculated one from the Alexandria database"}, "values": {"filled_shells": {"Rh 4d": {"electrons_per_atom": 8.3, "centre_eV": -2.71, "lower_mark_eV": -5.2, "upper_mark_eV": -0.7}, "As 4s": {"electrons_per_atom": 1.6, "centre_eV": -12.43, "lower_mark_eV": -12.9, "upper_mark_eV": -8.4}, "As 4p": {"electrons_per_atom": 3.6, "centre_eV": -4.79, "lower_mark_eV": -6.4, "upper_mark_eV": -1.7}}, "states_at_the_fermi_level_per_eV_per_atom": 0.51, "mean_states_per_eV_per_atom_in_ranges_from_the_fermi_level": {"−1.5 to 0 eV": 0.91, "−0.3 to 0 eV": 0.58, "0 to 0.3 eV": 0.63, "0 to 1.5 eV": 0.55}, "shares_at_the_fermi_level_percent": {"Rh 4d": 75, "As 4p": 12, "Ca 3d": 5, "As 4s": 3, "the rest": 6}, "states_at_the_fermi_level_per_eV_per_atom_of_its_element": {"Ca 3d": 0.17, "Rh 4d": 0.67, "As 4s": 0.048, "As 4p": 0.21}}, "ground_state": {"method": "r²SCAN", "program": "our DFT code", "energy_above_hull_meV_per_atom": 35, "magnetic_order": "none"}, "notes_on_the_results": {"notes": ["Within 1.5 eV of the Fermi level the density of states, per eV and atom and averaged over about 0.1 eV, is highest (1.17) at −1.10 eV. Within 1.5 eV of the Fermi level it is lowest (0.40) at +0.85 eV."]}, "run_times": {"this_property": ["Our DFT code, r²SCAN single point with density of states, 2 runs (14 atoms, 225 k-points, 1,377-point k-mesh for the density of states): 19 to 28 s each on 16 vCPUs (AMD EPYC).", "Of these, the runs added for the analysis of the shells (methods run: r²SCAN) used 7.5 vCPU-minutes.", "Of these, the runs added for the analysis of the Fermi level (methods run: r²SCAN) used 5.1 vCPU-minutes.", "A calculation may also rest on runs that weren't added for it."]}}